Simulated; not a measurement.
{"formula": "Cs2NaPbBr5", "space_group": "Cmc2_1", "property": "Bader charges", "method": {"name": "r²SCAN+rVV10, with Bader's analysis of the density", "program": "our DFT code", "known_error": "In our tests on over 100 crystals, our DFT code's and VASP's mean charges of an element differed by 0.01 e in the median, and by about 0.3 e at most, in perchlorates, where our DFT code's match a calculation with all the electrons."}, "notes": ["Sites are numbered by element in the order of the structure's list, and are given only where an element's atoms differ by 0.05 e or more.", "A Bader charge is not an oxidation state: in a salt it's usually smaller, and in an alloy it also counts how the atoms share the space.", "Our own script averages the atoms' charges, and gives any maximum of the density on a bond between two like atoms of a non-metal or metalloid to those atoms.", "The values leave out spin–orbit coupling.", "The remaining notes are on the crystal's structure and ground state.", "Without spin–orbit coupling, the gap in r²SCAN+rVV10 of a halide of Tl or Pb is typically about 10% too narrow.", "With spin–orbit coupling a gap in r²SCAN+rVV10 is usually too narrow, so it needn't be nearer the real one than the gap without."], "caution": "The crystal's structure or ground state is in some doubt; see the notes after the results.", "structure": {"cell": {"a": 4.661, "b": 19.78, "c": 14.512}, "sites": [["Cs", "4a", 0, 0.1064, 0], ["Cs", "4a", 0, 0.136, 0.3894], ["Na", "4a", 0, 0.4829, 0.2256], ["Pb", "4a", 0, 0.209, 0.6831], ["Br", "4a", 0, 0.0621, 0.6378], ["Br", "4a", 0, 0.2824, 0.047], ["Br", "4a", 0, 0.3142, 0.3192], ["Br", "4a", 0, 0.3646, 0.6915], ["Br", "4a", 0, 0.5066, 0.4122]], "relaxed_in": "r²SCAN+rVV10", "starting_structure": "a calculated one from the Alexandria database"}, "values": {"mean_charges_e": {"Cs": 0.83, "Na": 0.87, "Pb": 1.2, "Br": -0.75}, "charges_of_unlike_sites_e": {"Br1": -0.75, "Br2": -0.69, "Br3": -0.7, "Br4": -0.77, "Br5": -0.83}, "mean_basin_volumes_Å3": {"Cs": 38.3, "Na": 10.6, "Pb": 26.2, "Br": 43.8}}, "ground_state": {"method": "r²SCAN+rVV10", "program": "our DFT code", "energy_above_hull_meV_per_atom": 37, "magnetic_order": "none"}, "notes_on_the_results": {"notes": ["The remaining notes are on the crystal's structure and ground state.", "The crystal's relaxation moved far from the starting structure."]}, "run_times": {"this_property": ["Our DFT code, r²SCAN+rVV10 single point with Bader charges (18 atoms, 81 k-points): 29 s on 16 vCPUs (Intel Xeon)."]}}